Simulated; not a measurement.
{"formula": "KLi4NbO5", "space_group": "P-1", "property": "lattice thermal conductivity", "of": {"temperature_K": 300}, "method": {"name": "the phonons' Boltzmann equation with three-phonon, four-phonon and isotope scattering, and wave-like tunnelling between branches, on forces from r²SCAN", "program": "The DFT code, phono3py 4.13 and FourPhonon 1.3, with our own scripts for the force constants", "known_error": "Our test against measurement left out runs that failed such a check."}, "notes": ["The crystal is taken as perfectly ordered, and any mixing of its elements on one kind of site, as in a solid solution, would usually lower the conductivity, and greatly if their masses differ widely.", "Wavevectors q are in the reciprocal axes of the conventional cell.", "The remaining notes are on the crystal's structure and ground state.", "In a wide-gap oxide of Ti, V, Nb, Ta, Mo or W, the gap in r²SCAN is typically 0 to 15% below the measured edge of absorption, by our tests."], "caution": "Some of these results are doubtful; see the notes after them.", "structure": {"cell": {"a": 5.774, "b": 5.886, "c": 8.212, "alpha": 88.22, "beta": 79.08, "gamma": 60.74}, "sites": [["K", "2i", 0.1139, 0.237, 0.0829], ["Li", "2i", 0.0952, 0.6107, 0.4159], ["Li", "2i", 0.1603, -0.0018, 0.3788], ["Li", "2i", 0.3859, 0.6637, 0.1142], ["Li", "2i", 0.4079, 0.3956, 0.602], ["Nb", "2i", 0.3558, 0.9396, 0.6988], ["O", "2i", 0.0221, 0.8158, 0.2257], ["O", "2i", 0.2408, 0.7562, 0.553], ["O", "2i", 0.2799, 0.2351, 0.4659], ["O", "2i", 0.424, 0.7125, 0.869], ["O", "2i", 0.474, 0.1649, 0.7785]], "relaxed_in": "r²SCAN", "starting_structure": "a calculated one from the Materials Project"}, "values": {"conductivity_W_per_m_K": null}, "ground_state": {"method": "r²SCAN", "program": "dft", "energy_above_hull_meV_per_atom": 0, "magnetic_order": "none"}, "notes_on_the_results": {"notes": ["The conductivity isn't settled, since the mesh of phonons is too coarse for it.", "The solution itself came to 2.51 W/(m K), as a mean over directions. That and the figures below may be far off, and count as no values. The force constants were fitted to the forces in 142 randomly displaced supercells, with Born charges found by perturbation theory with r²SCAN.", "By direction, the solution came to 3.21 W/(m K) along a, 2.44 along b and 2.07 along c, and its principal values are 1.99, 2.31 and 3.22. The lowest lies 21° from the normal to a and b.", "The heat capacity is 2.82 MJ/(m³ K). In displacements as large as classical thermal motion's, the cubic forces are 18% of the harmonic ones. The strongest bonds set that figure, which says little of a loosely held atom. Over all the modes, most of which carry little heat, the phonons' widths are on average 3.3% of their frequencies. Four-phonon collisions make 12% of the scattering of those that carry the heat.", "Half of the heat is carried by phonons below 64 cm⁻¹, and nine tenths below 260, in a spectrum that reaches 819. Half is carried by free paths of over 16 nm, in modes that hold 0.47% of the heat capacity. Half is carried by phonons that are faster than 3.2 km/s, and half by those that live longer than 4.5 ps. These medians follow whichever modes still carry the heat, so more scattering can raise them.", "By frequency, in steps of 50 cm⁻¹ from zero, the shares of the heat are 31, 38, 14, 4, 3, 2, 2 and 1%, with 5% above 400. By branch, counted from the lowest at each wavevector, the first 6 carry 22, 23, 22, 3, 3 and 2%, and the other 60 together 25%.", "These are the 8 modes with the largest shares of the heat on this mesh of 315 wavevectors, each with its number of equivalent wavevectors, its frequency, speed and lifetime, and their joint share: branch 3 at q = (1/9, 1/7, 0), ×2, 59 cm⁻¹, 6.5 km/s, 9.8 ps, 4.4%; branch 3 at q = (1/9, 0, 0), ×2, 55 cm⁻¹, 7.1 km/s, 9.6 ps, 4.4%; branch 3 at q = (1/9, 0, 1/5), ×2, 67 cm⁻¹, 6.2 km/s, 7.6 ps, 2.9%; branch 2 at q = (0, 1/7, 0), ×2, 34 cm⁻¹, 3.2 km/s, 24 ps, 2.5%; branch 2 at q = (1/9, 0, 0), ×2, 30 cm⁻¹, 3.9 km/s, 17 ps, 2.3%; branch 1 at q = (1/9, 0, 0), ×2, 28 cm⁻¹, 3.6 km/s, 20 ps, 2.3%; branch 2 at q = (0, 0, 1/5), ×2, 30 cm⁻¹, 3.6 km/s, 16 ps, 2.2%; branch 3 at q = (0, 0, 1/5), ×2, 48 cm⁻¹, 5.6 km/s, 6.5 ps, 2.2%. The modes nearest Γ also stand for the longer waves that the mesh misses, so their shares, and those of the lowest frequencies, depend on the mesh.", "It would be 12% higher without four-phonon scattering, 1% higher with one isotope of each element, and the same by relaxation times, which treat every collision as resisting the flow. Tunnelling between modes gives 21% of it, or 0.54 W/(m K), which is left out of the shares of the heat above. Our own correction for the longest sound waves, which phono3py's mesh samples poorly, gives 14% of the conductivity. In grains of 100 nm, whose walls scatter every phonon, it is 2.09 W/(m K), or 83% as much. That includes 0.54 W/(m K) of tunnelling, which was calculated again with the walls' scattering added to the modes' widths. Of the heat in those grains, tunnelling aside, half is carried below 73 cm⁻¹ and nine tenths below 302, and the lowest three branches carry 59%. With tunnelling, the conductivity within such a grain is 2.65 W/(m K) along a, 2.05 along b and 1.74 along c. Tunnelling isn't calculated again for the mean values without four-phonon scattering and with one isotope of each element, but is held at 0.54 W/(m K).", "By the fitted force constants, the lowest optical mode at Γ is 89 cm⁻¹, moving the atoms mostly along b, with 82% of its kinetic energy on K; and the lowest mode of the waves that double the cell, at q = (0, 0, 1/2), is 54 cm⁻¹, with 43% of its kinetic energy on Nb, 37% on O and 11% on Li. A mode can be low because its atoms are heavy, so these shares needn't show which atom is held most loosely.", "A separate calculation of its harmonic spectrum, by frozen waves, found no imaginary mode at its own wavevectors."]}, "run_times": {"this_property": ["Drawing of randomly displaced supercells: 4 s on 4 vCPUs (AMD EPYC).", "r²SCAN single point, 146 runs: from 4 s (66 atoms, 6 k-points) to 22 s (110 atoms, 6 k-points) on 16 vCPUs, summing to 26 min.", "r²SCAN DFPT permittivity and Born charges with their ground state (22 atoms, 48 k-points, further k-points of its own for the field's response): 16 s on 16 vCPUs (AMD EPYC).", "phono3py and FourPhonon, phonon Boltzmann transport with three-phonon scattering and randomly sampled four-phonon processes, after a fit of force constants to given forces (22 atoms, 315 three-phonon q-points): 21 min on 16 vCPUs (AMD EPYC).", "Together these used 13 vCPU-hours."]}}